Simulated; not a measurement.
{"formula": "CuAlS2", "space_group": "P-4m2", "property": "point defect", "of": {"defect": "Mg on Cu's site"}, "method": {"name": "HSE06 supercell at one k-point, with the atoms held where r²SCAN left them after a search in PBEsol, and corrected for its size", "program": "VASP 6.6.1, with our DFT code for the band gap and the permittivities, and pydefect 0.10.1 for the correction"}, "notes": ["Charges from +1 to −1 were calculated, in a supercell of 48 atoms whose images lie 9.9 Å apart. There, at one mean-value k-point, away from Γ, VASP relaxed ten defect structures with PBEsol, and then, with r²SCAN, the best at each charge that the defect held. A relaxation stops, often at its first step in the second functional, once it is predicted to gain under 4 meV more in the first or 8 meV in the second, and that gain is counted. One that runs out of steps may have up to 50 meV left. The size correction (after Kumagai and Oba) uses a static permittivity of 7.7 to 8.2 by axis.", "This Mg has its usual valence at a charge of +1, so at −1 the last electrons may be trapped on the host's atoms beside it, or lie in its own 3s shell. Only the nearest neighbours are listed, so longer bonds may be left out.", "The remaining notes are on the crystal's structure and ground state.", "r²SCAN puts Cu's and Ag's filled d levels too high, so such a compound's gap is typically 0.6 to 1.1 eV too narrow, and can close."], "caution": "Some of these results are doubtful; see the notes after them.", "values": {"host_band_gap_eV": 2.76, "stable_charges": [1, -1], "further_charges_may_be_stable": true, "transition_levels": [{"charges": "+1/-1", "above_valence_band_eV": 2.64, "below_conduction_band_eV": 0.12}]}, "structure": {"cell": {"a": 3.709, "c": 5.326}, "sites": [["Cu", "1a", 0, 0, 0], ["Al", "1c", 0.5, 0.5, 0.5], ["S", "2g", 0, 0.5, 0.2529]], "relaxed_in": "r²SCAN", "starting_structure": "a calculated one from the Open Quantum Materials Database"}, "ground_state": {"method": "r²SCAN", "program": "our DFT code", "energy_above_hull_meV_per_atom": 13, "magnetic_order": "none"}, "notes_on_the_results": {"notes": ["VASP then ran HSE06 on three of the defect's structures and on the perfect cell, with the atoms held. Those are the states that were stable in r²SCAN or might become so, and the hybrid hasn't tested any other charge. The valence-band top is the perfect cell's highest level, moved by r²SCAN's step from its k-point to the true top, and the gap of 2.8 eV is HSE06's by our DFT code.", "As the Fermi level rises through the gap, the defect's charge goes from +1 to −1. (+1/−1) lies 2.64 eV above the valence-band top and 0.12 eV below the conduction-band bottom. It takes more than one electron at once, but there the charge 0 lies 0.06 eV higher by a hydrogen-like estimate, so near that a negative U isn't shown.", "Counting from the valence-band top, the study from r²SCAN's energies, in the same gap, has (+1/−1) at 2.66 eV.", "At a charge of +1, it has 4 S at 2.39 Å, where Cu had 4 S at 2.29 Å. At a charge of −1, it has 4 S at 2.38 to 2.58 Å, where Cu had 4 S at 2.29 Å, and lies 0.4 Å off the site.", "HSE06 often makes so wide a gap too narrow, by a few tenths of an eV or, in the widest, by over 2 eV, so levels may lie further from one edge or both than is given, and one just inside the true gap may be missed.", "The remaining notes are on the crystal's structure and ground state.", "The crystal lies 13 meV per atom above another structure of this formula, a measured one (COD 9009930) in space group I-42d."], "on_the_method": {"known_error": "Twenty donors' levels were 0.13 eV from measured ones on average, but the eight deeper than 0.1 eV were 0.3 off and the worst 1.2."}}, "run_times": {"this_property": ["Our DFT code, r²SCAN single point (4 atoms, 108 k-points): 5 s on 4 vCPUs (AMD EPYC).", "Our DFT code, HSE06 single point with band energies (4 atoms, 108 k-points, bands at 1 k-point): 11 s on 16 vCPUs (AMD EPYC).", "Our DFT code, r²SCAN single point with band energies (4 atoms, 256 k-points, bands at 4 k-points): 6 s on 4 vCPUs (AMD EPYC).", "Our DFT code, r²SCAN DFPT Γ-point phonons, permittivity and Born charges with their ground state (4 atoms, 192 k-points, further k-points of its own for the field's response): 41 s on 4 vCPUs (AMD EPYC).", "pydefect, finite-size charge corrections, 14 runs: 2 to 3 s each on 4 vCPUs, summing to 30 s.", "Its runs, timed or not, include those on the perfect crystal, and the semilocal search for the defect's structures."]}}